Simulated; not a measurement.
{"formula": "C16H36I8N4O4Pb3", "space_group": "P-1", "property": "electric field gradients and quadrupole couplings", "method": {"name": "r²SCAN+rVV10", "program": "dft", "known_error": "In our tests on 74 crystals, 83 quadrupole couplings of various elements lay typically 10% from the measured ones, and within 25% four times in five, though small ones can be far off."}, "notes": ["The gradients are for atoms at rest. Vzz is the tensor's principal value of largest size. A coupling is the size of eQVzz/h, for the isotope's tabulated quadrupole moment Q (Stone, IAEA, INDC(NDS)-0833, 2021). A site's number counts its element's sites in the structure's order.", "Spin–orbit coupling is left out, which can move the gradients at and beside Pb and I. In our tests it moved some heavy elements' by next to nothing, and Bi's in Bi₂Se₃ by over half.", "We haven't compared a gradient at Pb1 and Pb2 with measurement, so the known error doesn't cover it.", "Our tests had no ²H, and no ¹⁴N in a molecule. Where water or a CH₃, NH₃ or NH₄ group turns, a measured coupling is an average, and can be far smaller.", "The remaining notes are on the crystal's structure and ground state.", "The gap in r²SCAN+rVV10 is typically 20 to 30% too narrow, by our tests.", "With spin–orbit coupling a gap in r²SCAN+rVV10 is usually too narrow, so it needn't be nearer the real one than the gap without."], "caution": "The crystal's structure or ground state is in some doubt; see the notes after the results.", "structure": {"cell": {"a": 9.1, "b": 10.083, "c": 12.058, "alpha": 66.56, "beta": 76.84, "gamma": 88.65}, "sites": [["N", "2i", 0.3449, 0.8477, 0.583], ["N", "2i", 0.4572, 0.2928, 0.0483], ["H", "2i", -0.0164, 0.6933, 0.706], ["H", "2i", 0.1471, 0.8804, 0.5166], ["H", "2i", 0.1397, 0.9244, 0.6478], ["H", "2i", 0.1311, 0.6645, 0.7859], ["H", "2i", 0.2288, 0.3308, 0.0911], ["H", "2i", 0.3523, 0.4193, 0.1402], ["H", "2i", 0.3493, 0.4827, 0.9797], ["H", "2i", 0.3553, 0.5048, 0.5945], ["H", "2i", 0.3477, 0.5575, 0.7203], ["H", "2i", 0.3514, 0.0731, 0.519], ["H", "2i", 0.3703, 0.7618, 0.4472], ["H", "2i", 0.3788, 0.8399, 0.895], ["H", "2i", 0.378, 0.8184, 0.669], ["H", "2i", 0.4148, 0.0078, 0.4008], ["H", "2i", 0.4458, 0.8206, 0.0594], ["H", "2i", 0.363, 0.218, 0.9398], ["H", "2i", 0.4898, 0.6417, 0.1453], ["H", "2i", 0.4803, 0.2701, 0.4738], ["Pb", "1a", 0, 0, 0], ["Pb", "2i", 0.0147, 0.3402, 0.6818], ["C", "2i", 0.106, 0.6959, 0.6944], ["C", "2i", 0.176, 0.8465, 0.6067], ["C", "2i", 0.3198, 0.5875, 0.6299], ["C", "2i", 0.3403, 0.3873, 0.0664], ["C", "2i", 0.3977, 0.7324, 0.5373], ["C", "2i", 0.4189, 0.9935, 0.4946], ["C", "2i", 0.4587, 0.7672, 0.8709], ["C", "2i", 0.5278, 0.7398, 0.0602], ["O", "2i", 0.1598, 0.5921, 0.6444], ["O", "2i", 0.4665, 0.7444, 0.7753], ["I", "2i", 0.0509, 0.6687, 0.0479], ["I", "2i", 0.1877, 0.957, 0.2166], ["I", "2i", 0.231, 0.4385, 0.3976], ["I", "2i", 0.2812, 0.1228, 0.7577]], "relaxed_in": "r²SCAN+rVV10", "starting_structure": "a measured one from the Crystallography Open Database"}, "values": {"sites": {"N1": {"Vzz_1e21_V_per_m2": -3.62, "asymmetry": 0.29, "isotope": "14N", "quadrupole_coupling_size_MHz": 1.79, "highest_NQR_line_MHz": 1.47}, "N2": {"Vzz_1e21_V_per_m2": -7.06, "asymmetry": 0.08, "isotope": "14N", "quadrupole_coupling_size_MHz": 3.49, "highest_NQR_line_MHz": 2.69}, "H1": {"Vzz_1e21_V_per_m2": 2.67, "asymmetry": 0.07, "isotope": "2H", "quadrupole_coupling_size_MHz": 0.184, "highest_NQR_line_MHz": 0.142}, "H2": {"Vzz_1e21_V_per_m2": 2.61, "asymmetry": 0.08, "isotope": "2H", "quadrupole_coupling_size_MHz": 0.18, "highest_NQR_line_MHz": 0.139}, "H3": {"Vzz_1e21_V_per_m2": 2.6, "asymmetry": 0.06, "isotope": "2H", "quadrupole_coupling_size_MHz": 0.18, "highest_NQR_line_MHz": 0.138}, "H4": {"Vzz_1e21_V_per_m2": 2.56, "asymmetry": 0.07, "isotope": "2H", "quadrupole_coupling_size_MHz": 0.177, "highest_NQR_line_MHz": 0.136}, "H5": {"Vzz_1e21_V_per_m2": 2.7, "asymmetry": 0.07, "isotope": "2H", "quadrupole_coupling_size_MHz": 0.187, "highest_NQR_line_MHz": 0.143}, "H6": {"Vzz_1e21_V_per_m2": 2.75, "asymmetry": 0.06, "isotope": "2H", "quadrupole_coupling_size_MHz": 0.19, "highest_NQR_line_MHz": 0.145}, "H7": {"Vzz_1e21_V_per_m2": 2.75, "asymmetry": 0.07, "isotope": "2H", "quadrupole_coupling_size_MHz": 0.19, "highest_NQR_line_MHz": 0.146}, "H8": {"Vzz_1e21_V_per_m2": 2.67, "asymmetry": 0.09, "isotope": "2H", "quadrupole_coupling_size_MHz": 0.185, "highest_NQR_line_MHz": 0.143}, "H9": {"Vzz_1e21_V_per_m2": 2.58, "asymmetry": 0.07, "isotope": "2H", "quadrupole_coupling_size_MHz": 0.178, "highest_NQR_line_MHz": 0.137}, "H10": {"Vzz_1e21_V_per_m2": 2.61, "asymmetry": 0.1, "isotope": "2H", "quadrupole_coupling_size_MHz": 0.181, "highest_NQR_line_MHz": 0.14}, "H11": {"Vzz_1e21_V_per_m2": 2.61, "asymmetry": 0.08, "isotope": "2H", "quadrupole_coupling_size_MHz": 0.18, "highest_NQR_line_MHz": 0.139}, "H12": {"Vzz_1e21_V_per_m2": 2.57, "asymmetry": 0.09, "isotope": "2H", "quadrupole_coupling_size_MHz": 0.177, "highest_NQR_line_MHz": 0.137}, "H13": {"Vzz_1e21_V_per_m2": 1.57, "asymmetry": 0.06, "isotope": "2H", "quadrupole_coupling_size_MHz": 0.109, "highest_NQR_line_MHz": 0.083}, "H14": {"Vzz_1e21_V_per_m2": 2.61, "asymmetry": 0.08, "isotope": "2H", "quadrupole_coupling_size_MHz": 0.18, "highest_NQR_line_MHz": 0.138}, "H15": {"Vzz_1e21_V_per_m2": 2.74, "asymmetry": 0.09, "isotope": "2H", "quadrupole_coupling_size_MHz": 0.189, "highest_NQR_line_MHz": 0.146}, "H16": {"Vzz_1e21_V_per_m2": 2.73, "asymmetry": 0.07, "isotope": "2H", "quadrupole_coupling_size_MHz": 0.189, "highest_NQR_line_MHz": 0.145}, "H17": {"Vzz_1e21_V_per_m2": 2.69, "asymmetry": 0.07, "isotope": "2H", "quadrupole_coupling_size_MHz": 0.186, "highest_NQR_line_MHz": 0.143}, "H18": {"Vzz_1e21_V_per_m2": 2.66, "asymmetry": 0.09, "isotope": "2H", "quadrupole_coupling_size_MHz": 0.184, "highest_NQR_line_MHz": 0.142}, "Pb1": {"Vzz_1e21_V_per_m2": 11.4, "asymmetry": 0.75}, "Pb2": {"Vzz_1e21_V_per_m2": 15.1, "asymmetry": 0.19}, "C1": {"Vzz_1e21_V_per_m2": 4.12, "asymmetry": 0.38}, "C2": {"Vzz_1e21_V_per_m2": 3.8, "asymmetry": 0.19}, "C3": {"Vzz_1e21_V_per_m2": 4.05, "asymmetry": 0.34}, "C4": {"Vzz_1e21_V_per_m2": 3.28, "asymmetry": 0.19}, "C5": {"Vzz_1e21_V_per_m2": 3.83, "asymmetry": 0.19}, "C6": {"Vzz_1e21_V_per_m2": 3.53, "asymmetry": 0.43}, "C7": {"Vzz_1e21_V_per_m2": 3.53, "asymmetry": 0.62}, "C8": {"Vzz_1e21_V_per_m2": 3.3, "asymmetry": 0.1}, "O1": {"Vzz_1e21_V_per_m2": -19.0, "asymmetry": 0.77, "isotope": "17O", "quadrupole_coupling_size_MHz": 11.8, "highest_NQR_line_MHz": 3.23}, "O2": {"Vzz_1e21_V_per_m2": -12.2, "asymmetry": 0.68, "isotope": "17O", "quadrupole_coupling_size_MHz": 7.57, "highest_NQR_line_MHz": 2.11}, "I1": {"Vzz_1e21_V_per_m2": -21.5, "asymmetry": 0.64, "Vzz_axis": "at 87° to the line to its nearest atom, an H", "isotope": "127I", "quadrupole_coupling_size_MHz": 358, "highest_NQR_line_MHz": 101}, "I2": {"Vzz_1e21_V_per_m2": -21.7, "asymmetry": 0.33, "Vzz_axis": "towards a neighbouring H", "isotope": "127I", "quadrupole_coupling_size_MHz": 362, "highest_NQR_line_MHz": 106}, "I3": {"Vzz_1e21_V_per_m2": -15.9, "asymmetry": 0.65, "Vzz_axis": "at 79° to the line to its nearest atom, an H", "isotope": "127I", "quadrupole_coupling_size_MHz": 264, "highest_NQR_line_MHz": 74.1}, "I4": {"Vzz_1e21_V_per_m2": -18.3, "asymmetry": 0.5, "Vzz_axis": "towards a neighbouring H", "isotope": "127I", "quadrupole_coupling_size_MHz": 304, "highest_NQR_line_MHz": 87.4}}}, "ground_state": {"method": "r²SCAN+rVV10", "program": "dft", "energy_above_hull_meV_per_atom": 136, "magnetic_order": "none"}, "notes_on_the_results": {"notes": ["By Löwdin's projections, I1's p orbital along the axis of Vzz holds 1.93 electrons, and the two across it 1.73 each on average; I2's p orbital along the axis of Vzz holds 1.94 electrons, and the two across it 1.75 each on average; I4's p orbital along the axis of Vzz holds 1.93 electrons, and the two across it 1.76 each on average. These counts move charge from anions to cations, so they compare only between sites with like neighbours, and to about 0.03 electron. In our tests such counts followed large changes of a gradient, but not always those of about 10%.", "The remaining notes are on the crystal's structure and ground state.", "The ground state's band edges weren't searched for again with spin–orbit coupling, so its gap with that may be too wide."]}, "run_times": {"this_property": ["r²SCAN+rVV10 single point with electric field gradients (71 atoms, 48 k-points): 55 s on 16 vCPUs (AMD EPYC).", "r²SCAN+rVV10 single point (71 atoms, 48 k-points): 74 s on 16 vCPUs (AMD EPYC).", "Together these used 34 vCPU-minutes."]}}